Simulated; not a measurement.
{"formula": "Ca2TiRh5Si2", "space_group": "P4/mbm", "property": "relaxed structure and formation energy", "method": {"name": "r²SCAN", "program": "dft", "known_error": "On alloys and other crystals with few anions or none in our tests, it missed measured formation enthalpies by 0.05 eV per atom and volumes by 1.5% on average. Its competing phases and elements may have used any of our builds. Put on one zero, their energies agreed within 0.13 meV per atom in nine of ten, but about one magnetic run in fifty ended in another state."}, "notes": ["A learned potential took the relaxation's first steps, and DFT finished it. No distortion of lower symmetry was looked for, except any that an order of spins or orbitals brings, so the crystal may be unstable against one.", "The hull is built from a list of measured and predicted phases of these elements, in the same method. Most of those were relaxed by a learned potential and then loosely by DFT, which in a few left the potential's cell as it was.", "In our tests the cohesive energies of 22 transition metals missed by 0.4 eV per atom on average, and a compound carries its elements' errors in proportion.", "The states at the Fermi level are averaged over about 0.1 eV.", "A label such as Rh1 counts that element's sites, in the structure's order.", "Our list of phases has no other structure of this formula, so none was compared."], "structure": {"cell": {"a": 9.933, "c": 3.245}, "sites": [["Ca", "4g", 0.1734, 0.6734, 0], ["Ti", "2a", 0, 0, 0], ["Rh", "2c", 0, 0.5, 0.5], ["Rh", "8j", 0.0678, 0.2089, 0.5], ["Si", "4g", 0.3743, 0.8743, 0]], "relaxed_in": "r²SCAN", "before_relaxation": {"source": "a calculated one from the Alexandria database", "space_group": "P4/mbm", "cell": {"a": 9.97, "c": 3.286}, "sites": [["Ca", "4g", 0.1731, 0.6731, 0], ["Ti", "2a", 0, 0, 0], ["Rh", "2c", 0, 0.5, 0.5], ["Rh", "8j", 0.0677, 0.2077, 0.5], ["Si", "4g", 0.3737, 0.8737, 0]]}}, "values": {"formation_energy_eV_per_atom": -0.825, "energy_above_hull_meV_per_atom": 61, "cohesive_energy_eV_per_atom": 5.36, "band_gap_eV": 0.0, "states_at_fermi_level_per_eV_per_atom": 0.3, "unenhanced_sommerfeld_coefficient_mJ_per_K2_per_mol_of_atoms": 0.71, "density_g_per_cm3": 7.25, "volume_Å3_per_atom": 16.01, "magnetic_order": "none", "dimensions_of_bonding": 3, "is_polar": false, "nearest_neighbours_Å": {"Rh–Si": 2.38, "Ti–Rh": 2.72, "Ca–Si": 2.82}, "neighbours": {"Ca": "3 Si (1 at 2.82 and 2 at 3.01 Å), 10 Rh (2 at 2.93, 4 at 3.06 and 4 at 3.12 Å) and 2 Ca at 3.24 Å", "Ti": "8 Rh at 2.72 Å and 2 Ti at 3.24 Å", "Rh1": "4 Si at 2.40 Å, 4 Ca at 2.93 Å and 4 Rh at 2.97 Å", "Rh2": "2 Si at 2.38 Å (86° apart), 2 Ti at 2.72 Å, 4 Rh (1 at 2.97, 2 at 3.08 and 1 at 3.14 Å) and 4 Ca (2 at 3.06 and 2 at 3.12 Å)", "Si": "6 Rh (4 at 2.38 and 2 at 2.40 Å) and 3 Ca (1 at 2.82 and 2 at 3.01 Å)"}, "shortest_distances_of_other_pairs_Å": {"Si–Si": 3.24, "Ca–Ti": 3.67, "Ti–Si": 3.92}, "lowest_mixture_of_other_formulas": [{"formula": "Ca2Rh2Si", "space_group": "C2/c", "share_of_atoms": 0.417, "formation_energy_eV_per_atom": -0.775, "structure_is_by_analogy": true}, {"formula": "Ti2Rh5Si", "space_group": "Pbam", "share_of_atoms": 0.4, "formation_energy_eV_per_atom": -0.942, "structure_is_from": "Alexandria"}, {"formula": "CaRh3Si2", "space_group": "Imma", "share_of_atoms": 0.1, "formation_energy_eV_per_atom": -0.993, "structure_is_from": "our own calculations"}, {"formula": "CaRh2Si2", "space_group": "I4/mmm", "share_of_atoms": 0.083, "formation_energy_eV_per_atom": -1.046, "structure_is_from": "the Materials Project"}], "energy_above_that_mixture_meV_per_atom": 61}, "notes_on_the_results": {"notes": ["The formation energy is relative to fcc Ca, ω-Ti (lower in r²SCAN than its usual form), fcc Rh and diamond Si.", "No lower state came from starting with parallel or opposed spins."]}, "run_times": {"relaxation_and_ground_state": ["The learned potential PET-MAD, first guess at the structure, which DFT may not use (20 atoms): 16 s on 4 vCPUs (Intel Xeon).", "r²SCAN single point, 6 runs (20 atoms): from 16 s (96 k-points, light settings) to 53 s (108 k-points, spin-polarised, light settings) on 4 vCPUs (Intel Xeon), summing to 3.5 min.", "r²SCAN single point, 5 runs: from 7 s (20 atoms, 108 k-points, spin-polarised, light settings) to 29 s (40 atoms, 48 k-points, spin-polarised, light settings) on 16 vCPUs, summing to 1.9 min.", "r²SCAN relaxation, 2 runs (20 atoms): 16 s (112 k-points, 6 steps) and 42 s (288 k-points, 4 steps) on 16 vCPUs (Intel Xeon).", "r²SCAN single point with band energies (20 atoms, 144 k-points, bands at 84 k-points): 57 s on 16 vCPUs (Intel Xeon).", "Together these used 76 vCPU-minutes."]}}